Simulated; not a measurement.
{"formula": "Tl3Np2PuSe6", "space_group": "C2/m", "property": "Mössbauer parameters", "of": {"nucleus": "237Np"}, "method": {"name": "r²SCAN+rVV10", "program": "dft", "known_error": "In our tests its isomer shifts missed 6 measured ones by 6 mm/s on average, of a range of 92."}, "notes": ["The parameters are for atoms at rest. They are calculated with harder PAW data than usual. Velocities are for the γ ray of 59.54 keV. The coupling is eQVzz, for the ground level's tabulated quadrupole moment Q of +3886 mb (Stone, IAEA, INDC(NDS)-0833, 2021).", "The isomer shift is against NpAl₂, from the density at the nucleus by a straight line that is fitted to the measured shifts of 6 sites. So few sites, of which only one is in a metal, make the known error itself unsure. The one of Np(VI) was missed by 16 mm/s when it was left out of the fit. We haven't compared this nucleus's calculated couplings with measured ones.", "Spin–orbit coupling is left out, which can move the gradients at and beside Tl, Np and Pu. In our tests it moved some heavy elements' by next to nothing, and Bi's in Bi₂Se₃ by over half.", "The gradients are those of the magnetic state, whose order, uneven filling of the orbitals or slight distortion can give a site a gradient or an asymmetry that the structure's symmetry forbids.", "The remaining notes are on the crystal's structure and ground state.", "A partly filled 5f shell has several states in r²SCAN, and a calculation can end in one that is up to 0.1 eV per atom above the lowest, with another gap and another ranking of the magnetic orders.", "The ground state's moments on neptunium and plutonium are the spins alone, without the orbital moments that spin–orbit coupling brings. The real moments on neptunium and plutonium, and their order, may be quite different, or they may vanish.", "r²SCAN+rVV10 can choose the wrong magnetic order, or give one to a crystal that really has none."], "structure": {"cell": {"a": 7.349, "b": 12.831, "c": 8.024, "beta": 108}, "sites": [["Tl", "2a", 0, 0, 0], ["Tl", "4g", 0, 0.3339, 0], ["Np", "4h", 0, 0.1667, 0.5], ["Pu", "2d", 0, 0.5, 0.5], ["Se", "4i", 0.2373, 0, 0.7097], ["Se", "8j", 0.2363, 0.3336, 0.7098]], "relaxed_in": "r²SCAN+rVV10", "starting_structure": "a calculated one from the Alexandria database"}, "values": {"sites": {"Np": {"isomer_shift_mm_per_s": 21, "quadrupole_coupling_mm_per_s": null}}}, "ground_state": {"method": "r²SCAN+rVV10", "program": "dft", "energy_above_hull_meV_per_atom": 0, "magnetic_order": "antiferromagnetic"}, "notes_on_the_results": {"notes": ["At Np the calculation gives a quadrupole coupling eQVzz of +20.16 mm/s, from Vzz = +10.3 at 55° to its shortest bond (to Se) and η = 0.01, with Vzz in 10²¹ V/m².", "No quadrupole coupling is given as a value, since the f shell may be partly filled, and this calculation can't be relied on for which of its orbitals are filled.", "No hyperfine field is given, since at Np it usually comes mostly from the 5f electrons' orbital moment, which needs spin–orbit coupling.", "The remaining notes are on the crystal's structure and ground state.", "r²SCAN puts the filled 5f levels of neptunium and plutonium too high and the empty ones too low, so the real gap may be much wider than r²SCAN's. The ground state leaves out spin–orbit coupling, which may narrow or close its gap."]}, "run_times": {"this_property": ["r²SCAN+rVV10 single point with electric field gradients, with its SCF unconverged (24 atoms, 120 k-points, spin-polarised, 800 eV cutoff): 24 min on 32 vCPUs (Intel Xeon).", "r²SCAN+rVV10 single point with electric field gradients (24 atoms, 120 k-points, spin-polarised, 800 eV cutoff): 33 min on 32 vCPUs (Intel Xeon).", "Together these used 30 vCPU-hours."]}}